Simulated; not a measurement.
{"formula": "AuGaTe2", "space_group": "P1", "property": "spin–orbit splittings at the band edges", "method": {"name": "r²SCAN with spin–orbit coupling", "program": "dft", "known_error": "In our tests on 11 semiconductors with no atom heavier than tellurium, r²SCAN's split-off energies were typically 5% under the measured ones (in Carrier and Wei, arXiv:cond-mat/0403409), while its gaps are usually too narrow, and its spin splittings have had only one test against measurement (Sakano et al., arXiv:1205.3005)."}, "notes": ["The bands, and so the gap, were made self-consistent with spin–orbit coupling, with no atom moved.", "Coordinates of k are in the reciprocal axes of the conventional cell.", "The remaining notes are on the crystal's structure and ground state.", "Without spin–orbit coupling, a narrow gap in r²SCAN+rVV10 of a compound of Sb, Te, Hg or Tl can be too wide as well as too narrow."], "caution": "Some of these results are doubtful; see the notes after them.", "values": {"r²SCAN_gap_without_the_coupling_eV": 0.54, "r²SCAN_gap_with_the_coupling_eV": 0.5, "valence_top_at": "near k = (0.06, 0.33, 0.41)", "conduction_bottom_at": "near k = (0.49, 0.47, 0)", "valence_spin_splitting_meV": 200, "conduction_spin_splitting_meV": 47, "conduction_spin_splitting_coefficient_α_eV_Å": 0.64}, "structure": {"cell": {"a": 4.31, "b": 4.782, "c": 5.886, "alpha": 90.92, "beta": 91.19, "gamma": 85.56}, "sites": [["Au", "1a", 0, 0, 0], ["Ga", "1a", 0.3808, 0.5982, 0.1069], ["Te", "1a", 0.4563, 0.2251, 0.7877], ["Te", "1a", 0.8656, 0.6863, 0.3591]], "relaxed_in": "r²SCAN+rVV10", "starting_structure": "a calculated one from the Alexandria database"}, "ground_state": {"method": "r²SCAN+rVV10", "program": "dft", "energy_above_hull_meV_per_atom": 86, "magnetic_order": "none"}, "notes_on_the_results": {"notes": ["r²SCAN's gap with the coupling, 0.50 eV, is well under HSE06's with spin–orbit coupling, 0.88, which can make the spin splittings many times too large.", "Without the coupling, neither edge is a threefold level that lies clear of the other bands, so no split-off energy is given.", "Spins at the valence edge: the band's two branches lie 204 meV apart, with their spins roughly along [1 3 1]. The edge is a valley away from the k-points at which time reversal makes them meet, so it has no linear coefficient. Of such points the band comes nearest to the edge at Γ, 108 meV lower, near which its branches part by 2αk, with α of 0.84 eV Å roughly along [2 −3 0], 0.40 roughly along [2 1 −3], and 0.12 at right angles to both.", "Spins at the conduction edge: the band's two branches lie 47 meV apart. The edge lies 0.037 Å⁻¹ from the zone-boundary point k = (0.5, 0.5, 0), where time reversal makes them meet, and 9.5 meV lower than the band there. Near that point they part by 2αk, with a linear coefficient α of 0.64 eV Å roughly along [1 3 −1] and next to nothing across it. The spins keep mostly to one axis, roughly along [2 0 3]. Their component along it makes up 100% of their squared length, with each direction of k weighted by its splitting squared. Rashba's pattern makes up 54% of the spins' squared length, with the same weights.", "The remaining notes are on the crystal's structure and ground state.", "Another structure of this formula, one built by analogy with a form of AuAlTe₂, in space group Ibam, lies 83 meV per atom below the crystal."]}, "run_times": {"this_property": ["r²SCAN single point, 2 runs (4 atoms): 9 s (72 k-points) and 31 s (320 k-points) on 4 vCPUs (Intel Xeon).", "r²SCAN single point with band energies (4 atoms, 180 k-points, bands at 506 k-points): 19 s on 16 vCPUs (Intel Xeon).", "r²SCAN single point with band energies, 3 runs (4 atoms, 180 k-points): from 17 s (bands at 15 k-points) to 22 s (bands at 45 k-points) on 4 vCPUs (Intel Xeon), summing to 59 s.", "r²SCAN+SOC single point with band energies (4 atoms, 126 k-points, with a search for the band edges over many further k-points): 33 s on 16 vCPUs (AMD EPYC).", "Together these used 20 vCPU-minutes."]}}